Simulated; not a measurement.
{"formula": "K4NaCuAs2", "space_group": "P6_3/mmc", "property": "refractive index and optical absorption", "method": {"name": "r²SCAN+rVV10 by independent particles, moved to HSE06's gap, without excitons, local fields, phonons or spin–orbit coupling", "program": "dft", "known_error": "In our tests on 54 crystals with direct gaps over 1.2 eV, it missed the refractive index measured below the gap by 3% on average, while Abbe numbers were about a quarter too high, and absorption near the edge was often only half the measured."}, "notes": ["The onsets share the error of HSE06's gap. In our tests on 80 compounds of Cu or Ag, HSE06 missed the measured gap by 0.35 eV on average, and was usually too narrow."], "caution": "The crystal's structure or ground state is in some doubt; see the notes after the results.", "values": {"refractive_index_at_long_wavelengths": 2.48, "electronic_permittivity": 6.23, "refractive_index_at_589_nm": 3.36, "refractive_index_at_589_nm_by_polarisation": {"across c": 2.7, "along c": 4.68}, "birefringence_at_long_wavelengths": 0.565, "birefringence_at_589_nm": 1.974, "abbe_number": null, "onset_of_direct_absorption_at_1_per_μm_eV": 1.59, "onset_above_band_gap_eV": 0.71, "onset_of_direct_absorption_at_10_per_μm_eV": 2.0, "direct_absorption_at_589_nm_per_μm": 19, "efficiency_of_an_ideal_solar_cell_0.5_μm_thick_by_direct_absorption_percent": 16.9}, "structure": {"cell": {"a": 5.584, "c": 18.581}, "sites": [["K", "4e", 0, 0, 0.1528], ["K", "4f", "1/3", "2/3", 0.0518], ["Na", "2c", "1/3", "2/3", 0.25], ["Cu", "2d", "1/3", "2/3", 0.75], ["As", "4f", "1/3", "2/3", 0.627]], "relaxed_in": "r²SCAN+rVV10", "starting_structure": "a calculated one, made by putting other elements into a structure from the Materials Project or the Crystallography Open Database and relaxing it with the learned potential PET-OMat"}, "ground_state": {"method": "r²SCAN+rVV10", "program": "dft", "energy_above_hull_meV_per_atom": 63, "magnetic_order": "none"}, "notes_on_the_results": {"notes": ["Every transition is moved up by 0.33 eV, which makes the least direct gap 0.96 eV, as in HSE06. The band gap in HSE06 is 0.89 eV, and without phonons nothing is absorbed between the two.", "The transition across r²SCAN+rVV10's least direct gap, at Γ, is forbidden or nearly so: its Kane energy 2|p|²/m is under 0.01 eV. The first transition at that point whose mean Kane energy is 1 eV or more lies 0.93 eV higher.", "Direct absorption that is under 1 per μm, but can still matter in a thick piece, begins at the least direct gap of 0.96 eV.", "Some polarisation reaches 1 per μm at 1.56 eV, and at 1.68 eV all of them do, a spread of 0.12 eV. By axis, it is first reached at 1.56 eV across c and 1.68 eV along c.", "Up to 8 eV, the mean ε₂, smoothed by 0.1 eV, has peaks of 6.9 at 2.2 eV, 7.3 at 2.6 eV, 7.9 at 3.7 eV and 6.0 at 4.8 eV.", "Light of 589 nm lies above the direct gap, so the index there is the real part of a complex one, which we haven't tested and which can change fast with the wavelength. The mean index doesn't rise from 656 nm to 486, where it is 3.25 and 3.08, so it has no Abbe number.", "The mean indices, the absorption, its onsets and the efficiency are from n and k averaged over the three principal polarisations, whose permittivities are the eigenvalues of the complex tensor. The electronic permittivity is the mean of those eigenvalues in the static limit, and so needn't be the mean index squared. At 589 nm the three polarisations have indices of 2.70, 2.70 and 4.68, and coefficients 4πk/λ of 6.9, 6.9 and 44 per μm. Where the polarisations differ much, a real film or powder can be far from their mean, depending on its grains' size and orientation.", "Sunlight (AM1.5G) offers 52.1 mA/cm² above the band gap of 0.89 eV, of which a film 500 nm thick on a mirror, with no reflection at its front, absorbs 31.2 by direct transitions. With only the radiative loss of a perfect absorber with that gap, a film's efficiency would be 16.9%.", "The remaining notes are on the crystal's structure and ground state.", "At its size, the gap in r²SCAN+rVV10 is typically 20 to 40% too narrow, by our tests, and can be under half the real one."]}, "run_times": {"this_property": ["HSE06 single point with band energies (16 atoms, 50 k-points, bands at 4 k-points): 31 s on 32 vCPUs (Intel Xeon).", "r²SCAN+rVV10 single point with independent-particle optics (16 atoms, 98 k-points, 182 bands, k·p interpolation between the k-points): 79 s on 4 vCPUs (AMD EPYC).", "r²SCAN+rVV10 single point with independent-particle optics (16 atoms, 98 k-points, 1 k-point for the optics, 26 empty bands): 40 s on 4 vCPUs (AMD EPYC).", "Together these used 24 vCPU-minutes."]}}